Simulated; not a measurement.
{"what": "The passage of one CH₄ molecule from the gas through monolayer h-BN with a ten-atom hole (two fused rings) whose 8 rim atoms each carry one H.", "series": ["Gases through monolayer h-BN with a ten-atom hole (two fused rings) whose 8 rim atoms each carry one H (the gas changes)", "CH₄ through openings in monolayer h-BN (the opening changes)", "CH₄ through sheets with a ten-atom hole (two fused rings) whose 8 rim atoms each carry one H (the sheet changes)"], "method": "Plane-wave PAW DFT in VASP 6.6.1, with Gaussian smearing of 0.01 eV, and a correction of the energy for the cell's dipole. Structures, and every value that names no other method, are from r²SCAN+rVV10 on Γ alone, at its own lattice constant. Structures, paths and vibrations are on quicker settings (450 eV, coarser grids and softer datasets), and the values under energies are single points at 500 eV. At each minimum and top the next lower total moment was tried too. So was the next higher, if the free guest and the empty sheet have that much, if moments were opposed, or if the gap for turning a spin was under 1.2 eV. Where a low-lying state had two or more unpaired electrons on separate atoms, one start with those opposed was tried as well. The values of HSE06+D3(BJ), rev-vdW-DF2, RPBE+D3(0) are single points at those structures, from r²SCAN+rVV10's lowest spin state and any of another total within 0.4 eV, and not their own minima or saddles. D3 is added by the library dftd3, with no three-body term. The periodic cell is neutral, with one guest, and the sheet free-standing, with no substrate or field. Spin is collinear, with no spin–orbit coupling. Energies are static, with no zero-point or thermal terms, except where they say so.", "search": "The learned potential PET-MAD-S 1.6 proposed the structures. It relaxed the gas from 36 random places and turns within the sheet, each at a fixed height and within 3.3 Å of the defect's middle, and from ten above it. From 2 of the lowest of those in which the gas and the sheet stayed whole, it pulled the gas out to both sides, which gave 2 whole ways through. r²SCAN+rVV10 followed the lowest from end to end, by our own optimiser: each image was relaxed across the path, with a spring to its proposed place, and the saddles of any highest humps were then converged with no spring. A saddle's order was tested only in the gas's own vibrations. Minima were relaxed in r²SCAN+rVV10 with every atom free and the cell fixed. No way was tried on which the gas comes out in pieces or changes atoms with the sheet, and reactions weren't searched for, so a lower route or minimum may exist.", "lab_check": "This kind missed four of its five marks against measurements, in r²SCAN+rVV10, one of them only for want of two rates. The barriers out of bilayer silica's cage for Ar, Kr and Xe are 1% under, 11% over and 22% over those that we infer from release temperatures on Ru (Zhong et al., Adv. Funct. Mater. 29, 1806583), so their rise from Ar to Xe is 57% too steep. Ten wells on graphene are 19% deeper in all than values scaled from graphite's, and neon's twice as deep. Three wells' heights are within 4%. Of twelve measured limits on rates through perfect sheets, ten are met, and for two we have no rate. We found no measured barrier for a known vacancy, boundary or hole, so those are unchecked.", "known_errors": "The search can miss a lower path or minimum. Eight random cases were searched again, harder and from another seed: seven gave the same within 2 meV, and one a top 16% higher. In cells 1.8 times as large, three cases on graphene and h-BN had tops and wells within 7%. The other functionals are at the main one's lattice constant, so part of their spread is strain. In graphene and h-BN, RPBE gains about 0.8 eV for each Å by which the sheet's bonds lengthen in all, which can be most of a low barrier, and rev-vdW-DF2 a third of that. On the chalcogenides that turns the relaxations' noise into up to 0.01 eV, or all of helium's well. ", "definitions": "Energies count from the free, relaxed gas and the empty sheet, unless they say otherwise. The path runs from above the sheet to below it. A height is that of the gas's centre of mass over the sheet's middle plane, as that lies about the opening. A well is a minimum in which the gas is whole, and none of its atoms lies within 1.2 times their covalent radii's sum of one of the sheet's. A minimum that fails that test counts as bonded, but for a noble gas's. The energy that is simply called the well's is that of the lowest before the path's first hump, or where the faces are alike or, as here, a flat sheet buckles by under 0.3 Å, of any deeper one after its last, whose mirror image would come first. One within the opening is any between the first and last humps, and can lie outside the sheet. The contacts are the shortest, and the tightest for the atoms' covalent radii, and needn't be whole shells. An element's widening is the mean move, away from the gas and within the sheet's plane, of its atom that is nearest to the gas and any up to 0.3 Å further.", "empty_sheet": {"cell": "B43N43H8", "lattice_constant_A": 2.498, "faces_are_alike": false, "widest_straight_channel_radius_to_the_nuclei_A": 2.17, "buckling_A": 0.24, "cell_moment_muB": 0, "gap_between_the_cells_levels_at_Γ_eV": {"r²SCAN+rVV10": 4.91, "HSE06+D3(BJ)": 5.62}, "about": "This is the lowest form that was found from starts near the plain cut. One whose atoms have hopped to other sites could be lower.", "largest_move_as_the_opening_relaxed_A": 0.45}, "free_gas": {"bonds_A": ["C–H 1.090", "C–H 1.090", "C–H 1.090", "C–H 1.090"], "moment_muB": 0}, "energies": {"top_over_the_free_gas_eV": {"r²SCAN+rVV10": 0.36, "HSE06+D3(BJ)": 0.47, "rev-vdW-DF2": 0.28, "RPBE+D3(0)": 0.07}, "well_over_the_free_gas_eV": {"r²SCAN+rVV10": -0.142, "HSE06+D3(BJ)": -0.116, "rev-vdW-DF2": -0.15, "RPBE+D3(0)": -0.212}, "well_before_the_top_over_the_free_gas_eV": {"r²SCAN+rVV10": -0.136, "HSE06+D3(BJ)": -0.111, "rev-vdW-DF2": -0.15, "RPBE+D3(0)": -0.215}, "top_over_the_well_eV": {"r²SCAN+rVV10": 0.5, "HSE06+D3(BJ)": 0.58, "rev-vdW-DF2": 0.43, "RPBE+D3(0)": 0.28}}, "agreement": {"top_over_the_free_gas": "The 4 functionals span 0.40 eV (111% of r²SCAN+rVV10's value), and agree on the sign.", "well_over_the_free_gas": "The 4 functionals span 0.096 eV (68% of r²SCAN+rVV10's value), and agree on the sign.", "note": "At the top the sheet's bonds are 0.49 Å longer in all than when it is empty. By a fit across our cases, that alone lowers RPBE+D3(0)'s value by about 0.4 eV, as the sheet isn't at its own lattice constant, so the spread here isn't that of the fully relaxed methods."}, "the_gas's_vibrations_per_cm": {"about": "Harmonic, with the sheet held still, and negative where imaginary. Those under about 100 are within the noise.", "free": [1318, 1319, 1320, 1554, 1557, 3023, 3142, 3143, 3145], "at_the_top": [77, 128, 198, 246, 266, 1307, 1310, 1334, 1545, 1557, 3045, 3142, 3164, 3208], "along_the_path": -123}, "what_zero_point_energy_would_add_to_the_top_eV": 0.062, "rates": {"about": "Passages a second through one opening, from the gas at 1 bar, by harmonic transition-state theory with no tunnelling: the prefactor times exp(−top/kT). The prefactor has the ideal gas's free energy, and its vibrations and zero-point energy, free and at the top, with the sheet held still and soft or imaginary modes taken as at least 50 cm⁻¹. It counts one saddle, however many alike there are, and assumes that the opening is empty, so it's rough, by a factor of ten or more. A method whose rate would exceed that at which the gas arrives at the channel is left out.", "at_25_C": {"the_gas's_entropy_J_per_mol_K": 186, "log10_of_arrivals_per_s": 8.8, "log10_of_the_prefactor_per_s": 5.1, "log10_of_the_rate_per_s": {"r²SCAN+rVV10": -1.0, "HSE06+D3(BJ)": -2.8, "rev-vdW-DF2": 0.4, "RPBE+D3(0)": 3.9}, "spread_in_decades": 6.8}, "at_400_C": {"the_gas's_entropy_J_per_mol_K": 222, "log10_of_arrivals_per_s": 8.6, "log10_of_the_prefactor_per_s": 5.9, "log10_of_the_rate_per_s": {"r²SCAN+rVV10": 3.3, "HSE06+D3(BJ)": 2.4, "rev-vdW-DF2": 3.9, "RPBE+D3(0)": 5.4}, "spread_in_decades": 3.0}}, "well_before_the_top": {"height_A": 2.02, "from_the_axis_A": 0.15, "own_bonds_A": ["C–H 1.091", "C–H 1.090", "C–H 1.092", "C–H 1.091"], "closest_contacts_A": ["C to H 2.86", "H to H 2.41", "H to H 2.41", "C to H 2.89", "H to H 2.53", "H to H 2.54"], "bader_charge_e": 0.0, "largest_move_of_a_sheet_atom_A": 0.66, "cell_moment_muB": 0, "gap_between_the_cells_levels_at_Γ_eV": {"r²SCAN+rVV10": 4.91, "HSE06+D3(BJ)": 5.63}}, "well_after_the_top": {"height_A": -2.03, "from_the_axis_A": 0.17, "own_bonds_A": ["C–H 1.090", "C–H 1.091", "C–H 1.089", "C–H 1.091"], "closest_contacts_A": ["C to H 2.78", "H to H 2.40", "C to H 2.91", "H to H 2.46", "H to H 2.50", "H to H 2.53"], "bader_charge_e": 0.0, "largest_move_of_a_sheet_atom_A": 0.51, "cell_moment_muB": 0, "gap_between_the_cells_levels_at_Γ_eV": {"r²SCAN+rVV10": 4.92, "HSE06+D3(BJ)": 5.64}}, "top_of_the_path": {"height_A": 0.12, "from_the_axis_A": 0.24, "own_bonds_A": ["C–H 1.088", "C–H 1.083", "C–H 1.092", "C–H 1.088"], "closest_contacts_A": ["H to H 1.89", "C to H 2.45", "H to B 2.54", "H to H 2.01", "H to H 2.05", "C to H 2.51"], "bader_charge_e": -0.01, "widening_A": {"H": 0.11, "B": 0.12}, "largest_move_of_a_sheet_atom_A": 1.51, "cell_moment_muB": 0, "gap_between_the_cells_levels_at_Γ_eV": {"r²SCAN+rVV10": 4.87, "HSE06+D3(BJ)": 5.59}, "energy_of_deforming_the_sheet_alone_eV": 0.27}, "path": {"about": "In r²SCAN+rVV10 on the quicker settings, with the smearing's entropy. Here energies count from the first image, in which the gas is already near the sheet, at about -0.05 eV from the free gas. The images include the saddles that were climbed. The others are only roughly relaxed, on springs, and can lie a few per cent over those. Of two humps that mirror each other only one was climbed.", "images_height_A": [3.79, 3.26, 2.72, 2.23, 1.8, 1.31, 0.82, 0.38, 0.12, -0.44, -0.85, -1.24, -1.7, -2.22, -2.75, -3.29, -3.82], "images_eV": [0.0, -0.03, -0.07, -0.08, -0.06, 0.03, 0.2, 0.35, 0.37, 0.26, 0.12, -0.03, -0.09, -0.09, -0.06, -0.02, 0.01], "saddles": [{"height_A": 0.12, "eV": 0.37}]}, "structures": {"about": "Cartesian positions in Å, from r²SCAN+rVV10, of the guest and then of 30 of the sheet's atoms about its way.", "cell": [[14.99, 8.654, 0.0], [-14.99, 8.654, 0.0], [0.0, 0.0, 14.0]], "empty": ["B 3.13 -1.81 -0.07", "N 4.38 -2.53 -0.04", "N 3.16 -0.39 -0.11", "B 4.37 0.36 -0.10", "N -3.14 1.81 0.05", "B -1.90 2.53 0.03", "N -1.88 3.96 0.00", "B -0.63 4.69 -0.02", "N 0.62 4.03 -0.05", "B 3.15 2.55 -0.13", "N 4.37 1.81 -0.11", "N 3.13 3.97 -0.09", "B -3.13 -3.97 0.08", "N -1.87 -4.70 0.07", "B -0.63 -4.00 0.05", "N 0.62 -4.69 0.02", "B 1.87 -3.96 -0.01", "N 1.91 -2.54 -0.06", "B -4.38 -1.80 0.08", "N -3.18 -2.55 0.11", "N -4.37 -0.35 0.08", "B -3.14 0.38 0.07", "H -0.63 -2.80 0.07", "H -2.31 -2.05 0.13", "H -2.08 -0.18 0.08", "H -0.88 1.89 0.03", "H 0.62 3.02 -0.07", "H 2.11 1.95 -0.18", "H 2.29 0.12 -0.13", "H 1.04 -2.04 -0.07"], "well_before_the_top": ["C -0.14 0.05 2.01", "H 0.75 0.51 2.44", "H -0.24 -0.97 2.38", "H -0.07 0.04 0.92", "H -1.02 0.63 2.29", "B 3.14 -1.81 0.37", "N 4.39 -2.53 0.26", "N 3.17 -0.39 0.41", "B 4.37 0.36 0.28", "N -3.15 1.82 -0.39", "B -1.91 2.54 -0.43", "N -1.88 3.96 -0.28", "B -0.63 4.69 -0.20", "N 0.62 4.02 -0.16", "B 3.15 2.54 0.14", "N 4.37 1.81 0.20", "N 3.13 3.97 0.04", "B -3.13 -3.97 -0.06", "N -1.87 -4.69 0.03", "B -0.63 -4.00 0.14", "N 0.62 -4.69 0.20", "B 1.88 -3.97 0.28", "N 1.92 -2.55 0.41", "B -4.38 -1.80 -0.20", "N -3.17 -2.55 -0.17", "N -4.37 -0.35 -0.29", "B -3.15 0.38 -0.43", "H -0.63 -2.80 0.18", "H -2.30 -2.05 -0.20", "H -2.11 -0.18 -0.58", "H -0.90 1.91 -0.58", "H 0.62 3.02 -0.20", "H 2.11 1.95 0.19", "H 2.30 0.11 0.47", "H 1.05 -2.05 0.47"], "well_after_the_top": ["C -0.15 -0.08 -2.03", "H -0.83 -0.91 -2.19", "H -0.55 0.82 -2.50", "H 0.82 -0.31 -2.47", "H -0.05 0.10 -0.96", "B 3.14 -1.81 -0.36", "N 4.39 -2.53 -0.25", "N 3.17 -0.39 -0.40", "B 4.37 0.36 -0.27", "N -3.15 1.82 0.37", "B -1.91 2.54 0.40", "N -1.88 3.96 0.26", "B -0.63 4.69 0.17", "N 0.62 4.02 0.13", "B 3.15 2.54 -0.16", "N 4.37 1.81 -0.20", "N 3.13 3.97 -0.05", "B -3.13 -3.97 0.06", "N -1.87 -4.69 -0.03", "B -0.63 -4.00 -0.13", "N 0.62 -4.69 -0.19", "B 1.88 -3.97 -0.27", "N 1.92 -2.55 -0.41", "B -4.38 -1.80 0.20", "N -3.17 -2.55 0.16", "N -4.37 -0.35 0.28", "B -3.15 0.38 0.41", "H -0.63 -2.80 -0.15", "H -2.30 -2.05 0.19", "H -2.10 -0.18 0.54", "H -0.90 1.91 0.53", "H 0.62 3.02 0.16", "H 2.11 1.95 -0.21", "H 2.30 0.11 -0.47", "H 1.05 -2.05 -0.48"], "top_of_the_path": ["C 0.20 -0.14 0.16", "H -0.24 -1.02 0.60", "H -0.43 0.72 0.36", "H 0.28 -0.26 -0.92", "H 1.19 0.02 0.59", "B 3.18 -1.83 -0.80", "N 4.41 -2.55 -0.54", "N 3.24 -0.41 -0.91", "B 4.40 0.36 -0.60", "N -3.20 1.85 0.86", "B -1.99 2.61 1.03", "N -1.91 3.99 0.63", "B -0.64 4.69 0.46", "N 0.62 4.01 0.39", "B 3.15 2.53 -0.30", "N 4.38 1.81 -0.42", "N 3.12 3.94 -0.04", "B -3.11 -3.95 0.07", "N -1.86 -4.68 -0.12", "B -0.62 -4.00 -0.38", "N 0.62 -4.70 -0.45", "B 1.89 -3.99 -0.60", "N 1.97 -2.59 -0.88", "B -4.37 -1.79 0.38", "N -3.16 -2.54 0.28", "N -4.39 -0.34 0.57", "B -3.23 0.41 0.96", "H -0.65 -2.82 -0.55", "H -2.29 -2.03 0.33", "H -2.27 -0.16 1.37", "H -1.03 2.08 1.52", "H 0.62 3.01 0.46", "H 2.11 1.95 -0.42", "H 2.38 0.10 -1.07", "H 1.10 -2.10 -1.00"]}, "run_times": ["r²SCAN+rVV10 relaxations of the perfect sheet's unit in VASP, at eight lattice constants (2 atoms): 412 s on 8 vCPUs (AMD EPYC).", "starting structures, relaxed by the learned potential PET-MAD-S 1.6, 2 runs (94 atoms): 77 to 302 s each on 4 vCPUs (AMD EPYC, Intel Xeon).", "r²SCAN+rVV10 relaxation in VASP, with any trials of other spin states, 9 runs (94 to 99 atoms): 506 to 3,980 s each on 16 vCPUs (AMD EPYC, Intel Xeon).", "r²SCAN+rVV10 relaxation in VASP, with any trials of other spin states (5 atoms): 128 s on 8 vCPUs (AMD EPYC).", "a search for resting places and paths, by the learned potential PET-MAD-S 1.6 (99 atoms): 1,020 s on 8 vCPUs (AMD EPYC).", "r²SCAN+rVV10 relaxation of one image across its path, in VASP, 17 runs (99 atoms): 185 to 655 s each on 16 vCPUs (AMD EPYC, Intel Xeon).", "r²SCAN+rVV10 search for a saddle in VASP, with the guest's vibrations and any trials of other spin states there (99 atoms): 3,137 s on 16 vCPUs (AMD EPYC).", "single points in VASP, with any trials of other spin states, by r²SCAN+rVV10, rev-vdW-DF2, RPBE+D3(0), 4 runs (94 to 99 atoms): 632 to 1,264 s each on 16 vCPUs (AMD EPYC).", "single points in VASP, with any trials of other spin states, by r²SCAN+rVV10, HSE06+D3(BJ), 4 runs (94 to 99 atoms): 549 to 722 s each on 32 vCPUs (AMD EPYC, Intel Xeon).", "single points in VASP, with any trials of other spin states, by r²SCAN+rVV10 (94 atoms): 450 s on 16 vCPUs (AMD EPYC).", "the guest's vibrations by finite differences, in r²SCAN+rVV10, in VASP (5 atoms): 1,529 s on 8 vCPUs (AMD EPYC).", "single points in VASP, with any trials of other spin states, by r²SCAN+rVV10, rev-vdW-DF2, RPBE+D3(0) (5 atoms): 307 s on 8 vCPUs (AMD EPYC).", "single points in VASP, with any trials of other spin states, by r²SCAN+rVV10, HSE06+D3(BJ) (5 atoms): 232 s on 8 vCPUs (AMD EPYC).", "single points in VASP, with any trials of other spin states, by r²SCAN+rVV10 (5 atoms): 59 s on 8 vCPUs (Intel Xeon)."]}